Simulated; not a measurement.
{"formula": "YGeSi", "space_group": "Cmcm", "property": "optical response and colour of a metal", "method": {"name": "r²SCAN", "program": "dft", "known_error": "In our tests on 21 metals, its reflectance near 633 nm missed the measured one by 4 percentage points in the median, but by 19 to 28 in copper, TiN and AuAl₂, and in an earlier test by 38 in VN."}, "notes": ["The spectrum is that of independent particles, without local fields or spin–orbit coupling. The free electrons' damping isn't calculated, but taken as 0.1 eV. The transitions between bands are smeared by 0.1 eV, and their lifetimes, which would smooth peaks and dips, are left out.", "A reflectance is a flat surface's at normal incidence, and the colour is that of its mirror reflection in daylight. They and ε are means over polarisations. The film is free-standing and has that mean ε, and the sunlight is AM1.5G. The sphere is far smaller than the wavelength, and a value for a range is a mean over photon energy.", "The lowest plasmon is taken as the first energy at which ε₁ rises through zero with an ε₂ under 2, or under 5 if that zero is sharp. The strongest peak of energy loss can lie far higher. Over 8 eV ε₁ often grazes zero, so the plasmon can be many eV wide, and another zero could have counted. Its energy hasn't been tested against measurement."], "structure": {"cell": {"a": 3.943, "b": 16.675, "c": 3.814}, "sites": [["Y", "4c", 0, 0.1053, 0.25], ["Ge", "4c", 0, 0.7453, 0.25], ["Si", "4c", 0, 0.4584, 0.25]], "relaxed_in": "r²SCAN", "starting_structure": "a calculated one from the Alexandria database"}, "values": {"unscreened_plasma_energy_of_free_electrons_eV": 5.31, "least_unscreened_plasma_energy_over_polarisations_eV": 2.67, "polarisation_of_plasmon_and_onset": "along c", "lowest_plasmon_eV": 15.53, "interband_onset_eV": null, "reflectance_percent": {"450 nm": 49, "550 nm": 48, "633 nm": 52, "650 nm": 53}, "permittivity_at_633_nm": {"ε1": -2.9, "ε2": 15}, "interband_ε2": {"0.5 eV": 56, "0.75 eV": 30, "1 eV": 22, "1.25 eV": 18, "1.5 eV": 19, "2 eV": 14, "3 eV": 12, "5 eV": 10}, "plasmonic_quality_−ε1/ε2_at_633_nm": 0.2, "colour_CIELAB": {"L*": 76, "a*": 3, "b*": 1, "C*": 3}, "sunlight_absorbed_by_an_opaque_piece_percent": 41, "daylight_through_a_10_nm_film_percent": 32, "width_of_hyperbolic_range_eV": 0.0, "absorption_of_a_small_sphere_in_water_um2_per_um3": {"400 to 700 nm": 17, "700 to 1350 nm": 6.1}, "mean_interband_ε2_from_800_to_2500_nm": 26}, "ground_state": {"method": "r²SCAN", "program": "dft", "energy_above_hull_meV_per_atom": 68, "magnetic_order": "none"}, "notes_on_the_results": {"notes": ["The free electrons' plasma energy is 5.31 eV (5.9 along a, 2.7 along b and 6.5 along c). The plasmon is given for light polarised along c, where the crystal conducts best. That polarisation's ε₁ first rises through zero at 3.09 eV, but with an ε₂ of 10 that is too damped to count as a plasmon. The lowest zero that is sharp, or has little loss, is the plasmon at 15.53 eV.", "For light polarised along c, the ε₂ of the transitions between bands is already over 1 at 0.3 eV, the lowest energy that is looked at, so no onset is given. A clear window, in which it stays under 1 just above the plasmon, is looked for only where the plasmon lies under 5 eV.", "At 633 nm, by axis, ε is −4.0 + 14i along a, 3.3 + 12i along b and −8.1 + 19i along c. Depending on the polarisation, it reflects 54% along a, 41% along b and 62% along c, a contrast of 22 points by the unrounded values.", "The absorption of a small sphere of it in water has no strong, clear peak between 0.5 and 5 eV, but rises to 51 μm² per μm³ by 5 eV. The sphere's plasmon needs ε₁ near −3.5 and a small ε₂.", "From 0.81 eV to 5.27 eV, ε₁ is negative for one polarisation and positive for another. But to count as hyperbolic it has to be larger in size than ε₂ in both, and no such range is 0.05 eV wide. Within that stretch it comes nearest at 2.11 eV, where ε is −2.7 + 14i along a, 4.8 + 11i along b and −7.0 + 16i along c."]}, "run_times": {"this_property": ["r²SCAN single point with independent-particle optics (6 atoms, 512 k-points, 256-point k-mesh for the optics, 77 bands, k·p interpolation between the k-points): 50 s on 4 vCPUs (AMD EPYC)."]}}